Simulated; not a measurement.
{"formula": "MnPd2Te2", "space_group": "Ibam", "property": "magnetic ground state among collinear orders", "method": {"name": "r²SCAN", "program": "dft", "known_error": "On metals of V to Ni other than oxides and halides in our tests, it told rightly whether a magnet has a net moment or is an antiferromagnet in 82 of 96, made strong magnets' net moments 14% too large on average, and gave moments to 13 of 22 that have no magnetic order. Its competing phases and elements may have used any of our builds. Put on one zero, their energies agreed within 0.13 meV per atom in nine of ten, but about one magnetic run in fifty ended in another state."}, "notes": ["The moments are spins alone, and a site's is that within a sphere whose radius is about 0.4 of its atom's shortest bond.", "The values with spin–orbit coupling rest on a further run, with no atom moved and the spins started along c. All the others leave it out.", "Plain r²SCAN's moments in the antiferromagnetic metals that we tested were about right where the measured ones are large, but 1 to 2 μB too high where those are about 2 μB or less. Plain r²SCAN also gives moments, small or large, to many metals that have no magnetic order."], "caution": "Some of these results are doubtful; see the notes after them.", "structure": {"cell": {"a": 6.604, "b": 11.09, "c": 5.662}, "sites": [["Mn", "4a", 0, 0, 0.25], ["Pd", "8j", 0.198, 0.3855, 0], ["Te", "8j", 0.2776, 0.139, 0]], "relaxed_in": "r²SCAN", "starting_structure": "a calculated one from the Alexandria database"}, "values": {"magnetic_order": "antiferromagnetic", "kind_of_order_is_decided_in_this_method": true, "net_moment_μB_per_formula_unit": 0.0, "site_moments_μB": {"Mn": [3.95, -3.95], "Pd": [0.14, -0.14, 0.04, -0.04], "Te": [0.05, -0.05, 0.0]}, "with_spin_orbit": {"sizes_of_spin_moments_μB": {"Mn": 3.95}}, "without_it_on_the_same_k_points": {"sizes_of_spin_moments_μB": {"Mn": 3.95}}, "list_of_orders": [{"order": "the ground state's order (spins opposed in half of the Mn–Mn pairs at 2.83 Å, half at 6.44 Å and all at 6.64 Å)", "energy_meV_per_magnetic_atom": -28}, {"order": "spins opposed in none of the Mn–Mn pairs at 2.83 Å, all at 6.44 Å and none at 6.64 Å", "energy_meV_per_magnetic_atom": -11.9}, {"order": "spins opposed in half of the Mn–Mn pairs at 2.83 Å, half at 6.44 Å and none at 6.64 Å", "energy_meV_per_magnetic_atom": -10.6}, {"order": "parallel spins", "energy_meV_per_magnetic_atom": 0}, {"order": "spins opposed in all of the Mn–Mn pairs at 2.83 Å, none at 6.44 Å and none at 6.64 Å", "energy_meV_per_magnetic_atom": 15.4}]}, "ground_state": {"method": "r²SCAN", "program": "dft", "energy_above_hull_meV_per_atom": 146}, "notes_on_the_results": {"notes": ["By their coarse meshes of k-points, the list's energies can be several meV off.", "The crystal's relaxation moved far from the starting structure.", "Spins are opposed in half of the Mn–Mn pairs at 2.83 Å. The spins form (101) layers 2.1 Å apart, two up and two down.", "This is the lowest state found from 13 collinear starts. The list's distances and energies, per Mn, are from rougher runs with fewer k-points, on the structure relaxed from parallel spins. With the two compared states relaxed and with the full k-points, this state lies 35 meV per Mn below parallel spins. The list leaves out further states, from +19.3 up.", "By our own fit to the orders' energies, the couplings compete. So a non-collinear order, which this search leaves out, is likely to be lower on the undistorted crystal, although this order's distortion can make up for that.", "In its magnetic order, a distortion strains the crystal by up to 0.5% and shifts atoms by up to 0.02 Å, which is averaged out in the structure that is given."]}}